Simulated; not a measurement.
{"formula": "MgHgS2", "space_group": "P-4m2", "property": "Seebeck coefficient against doping and temperature", "of": {"carriers": "holes"}, "method": {"name": "Boltzmann equation at a constant relaxation time, on HSE06's bands with spin–orbit coupling, as our own script fitted them to its levels and r²SCAN's", "program": "The DFT code and BoltzTraP2 26.3.1", "known_error": "In our only tests with gaps over 1 eV in r²SCAN, on three oxides and TiCoSb, whose gaps reach 2.2 eV, it fell short of all 14 measured coefficients, typically by a third."}, "notes": ["BoltzTraP2 interpolated the bands from 215 k-points that symmetry leaves distinct, and misses further points near the edges by about 1 meV.", "Each mass is that of one parabolic band with as many holes and the same conductivity or Seebeck coefficient.", "The values without an axis are for grains of all orientations side by side.", "While one sign of carrier conducts, the coefficient depends on how the relaxation time changes with energy, and not on its length. The second set of values has scattering in proportion to the density of states, which in doped crystals missed measurements by more, nearly always falling short, and sometimes had the wrong sign.", "Doping only moves the Fermi level in the static crystal's bands, which is crude at 10²¹ per cm³. Phonon drag and polarons are left out, and whether the crystal can be so doped or so heated isn't calculated.", "The remaining notes are on the crystal's structure and ground state.", "The gap in r²SCAN is typically 20 to 30% too narrow, by our tests."], "structure": {"cell": {"a": 4.121, "c": 5.711}, "sites": [["Mg", "1a", 0, 0, 0], ["Hg", "1c", 0.5, 0.5, 0.5], ["S", "2g", 0, 0.5, 0.233]], "relaxed_in": "r²SCAN", "starting_structure": "a calculated one, made by putting other elements into a structure from the Materials Project or the Crystallography Open Database and relaxing it with the learned potential PET-OMat"}, "values": {"net_doping_per_cm3": [1e+18, 1e+19, 1e+20, 1e+21], "seebeck_coefficient_microvolt_per_K": {"300 K": [570, 374, 191, 74], "600 K": [686, 488, 296, 138], "900 K": [756, 558, 363, 186]}, "seebeck_coefficient_with_scattering_by_density_of_states_microvolt_per_K": {"300 K": [496, 301, 128, 32], "600 K": [602, 404, 214, 69], "900 K": [667, 469, 275, 109]}, "seebeck_coefficient_by_axis_microvolt_per_K": {"a": {"300 K": [577, 380, 194, 73], "600 K": [689, 491, 298, 139], "900 K": [760, 562, 367, 191]}, "c": {"300 K": [555, 359, 181, 75], "600 K": [677, 480, 288, 132], "900 K": [744, 546, 351, 173]}}, "conductivity_over_relaxation_time_1e18_per_ohm_m_s": {"300 K": [0.026, 0.26, 2.5, 23], "600 K": [0.024, 0.24, 2.4, 22], "900 K": [0.022, 0.22, 2.2, 21]}, "conductivity_over_relaxation_time_by_axis_1e18_per_ohm_m_s": {"a": {"300 K": [0.028, 0.28, 2.8, 25], "600 K": [0.026, 0.26, 2.6, 25], "900 K": [0.025, 0.25, 2.5, 23]}, "c": {"300 K": [0.022, 0.22, 2.0, 17], "600 K": [0.019, 0.19, 1.8, 16], "900 K": [0.016, 0.16, 1.6, 15]}}, "fermi_level_below_the_valence_band_top_eV": {"300 K": [-0.1, -0.04, 0.03, 0.17], "600 K": [-0.27, -0.15, -0.02, 0.15], "900 K": [-0.46, -0.29, -0.1, 0.11]}, "conductivity_mass_in_electron_masses": {"300 K": [1.1, 1.1, 1.1, 1.2], "600 K": [1.2, 1.2, 1.2, 1.3], "900 K": [1.3, 1.3, 1.3, 1.4]}, "seebeck_mass_in_electron_masses": {"300 K": [1.8, 1.8, 1.9, 2.5], "600 K": [2.2, 2.2, 2.3, 2.7], "900 K": [2.6, 2.6, 2.6, 2.8]}, "highest_power_factor_over_relaxation_time_1e10_W_per_m_K2_s": {"300 K": 12, "600 K": 41, "900 K": 71}, "doping_at_that_power_factor_per_cm3": {"300 K": 1e+21, "600 K": 1e+21, "900 K": 1e+21}, "seebeck_coefficient_at_that_power_factor_microvolt_per_K": {"300 K": 74, "600 K": 138, "900 K": 186}, "with_a_coefficient_of_at_least_100_microvolt_per_K": {"highest_power_factor_over_relaxation_time_1e10_W_per_m_K2_s": {"300 K": 12}, "doping_at_that_power_factor_per_cm3": {"300 K": 5e+20}, "seebeck_coefficient_at_that_power_factor_microvolt_per_K": {"300 K": 101}}, "gap_of_these_bands_eV": 2.07}, "ground_state": {"method": "r²SCAN", "program": "dft", "energy_above_hull_meV_per_atom": 37, "magnetic_order": "none"}, "notes_on_the_results": {"notes": ["The bands are r²SCAN's, corrected by a fit to HSE06's own levels at 63 k-points. Near the edges the fit misses a point that is left out of it by about 4 meV, on average.", "The bands have a gap of 2.07 eV, against a gap of 1.51 eV in r²SCAN with spin–orbit coupling.", "Within 0.3 eV of their top, the valence bands have maxima at Γ (one valley, shared by 2 bands) and at Γ (one valley, 0.29 eV lower).", "The highest power factor is sought among the dopings of 10¹⁷ to 10²¹ per cm³ that give the coefficient the carriers' own sign, and leave the Fermi level within 0.5 eV of the gap. At 300, 600 and 900 K it is still rising at one of those limits. At 300 K its coefficient is under 100 μV/K in size, so the carriers' own conduction of heat would leave a poor thermoelectric."]}, "run_times": {"this_property": ["r²SCAN+SOC single point with band energies, 5 runs (4 atoms, 96 k-points): from 9 s (bands at 7 k-points) to 17 s (bands at 56 k-points) on 4 vCPUs (AMD EPYC), summing to 55 s.", "r²SCAN+SOC single point with band energies (4 atoms, 96 k-points, bands at 125 k-points): 11 s on 16 vCPUs (AMD EPYC).", "Gaussian-process model of a hybrid's correction to the bands, 3 runs: 1 s each on 4 vCPUs (AMD EPYC), summing to 3 s.", "HSE06+SOC single point with band energies, 2 runs (4 atoms, 64 k-points, light settings): 34 s (bands at 20 k-points) and 40 s (bands at 28 k-points) on 16 vCPUs (AMD EPYC).", "BoltzTraP2, band interpolation and Boltzmann transport (4 atoms, 8 bands, 215 irreducible k-points): 13 s on 4 vCPUs (AMD EPYC).", "BoltzTraP2, band interpolation and search for valleys (4 atoms, 8 bands, 215 irreducible k-points): 14 s on 4 vCPUs (AMD EPYC).", "Together these used 28 vCPU-minutes."]}}